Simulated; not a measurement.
{"formula": "MgAl4VO8", "space_group": "R3m", "property": "magnetic ordering temperature, exchange couplings and magnons", "method": {"name": "r²SCAN+U (U = 1 eV on V) fit to collinear orders' energies, with a classical Monte Carlo", "program": "The DFT code and UppASD 6.0.2", "known_error": "On oxides and fluorides with a U it was mostly too low, and came within a quarter of the measured ordering temperature for 7 of 9 in our first test but only 1 of 11 in a second, where it gave 0.1 to 2 times the measured one, and it was far too high for a ferromagnetic iodide."}, "notes": ["The couplings are from the energies of collinear orders, with the relaxed crystal held. 6 runs were made, in cells of up to 28 atoms. The k-meshes have 32 to 36 points.", "They are fitted to E = −Σ J e·e over pairs of unit vectors, so a positive J favours parallel spins. There are 3 couplings, out to 8.1 Å, which take in those of longer bonds. They have as many terms as there are energies, so nothing tests the fit.", "The magnons are from linear spin-wave theory without anisotropy.", "The Curie–Weiss temperature is much rougher than an ordering temperature, and can have the wrong sign where couplings compete.", "A coupling's neighbours are the number of such pairs that an atom of its first site has, on average.", "With the same couplings, quantum spins S would have mean-field and Curie–Weiss temperatures (S + 1)/S times as large as these classical ones.", "With a U the couplings and magnons may still be too strong. Classical spins order too low, which can hide that in the temperature.", "The remaining notes are on the crystal's structure and ground state.", "In our tests on oxides, the gap in r²SCAN with a U missed measured ones by 0.5 eV on average, and was about as often too wide as too narrow.", "r²SCAN+U can choose the wrong magnetic order, or give one to a crystal that really has none."], "caution": "The crystal's structure or ground state is in some doubt; see the notes after the results.", "values": {"neel_temperature_K": 4.8, "mean_field_temperature_K": 8.9, "curie_weiss_temperature_K": -16, "model_keeps_the_order": true, "magnon_bandwidth_meV": 2.2, "fastest_magnon_speed_km_per_s": 1.6, "slowest_magnon_speed_km_per_s": 0.26, "mean_spins_with_what_they_induce_μB": {"V": 3.0}, "chief_couplings": [{"pair": "V–V", "distance_Å": 5.71, "neighbours": 6, "spins": "parallel", "J_meV": -0.16}, {"pair": "V–V", "distance_Å": 5.79, "neighbours": 6, "spins": "opposed", "J_meV": -0.54}, {"pair": "V–V", "distance_Å": 8.13, "neighbours": 6, "spins": "opposed", "J_meV": 0.0}]}, "structure": {"cell": {"a": 5.707, "c": 14.285}, "sites": [["Mg", "3a", 0, 0, 0], ["Al", "3a", 0, 0, 0.2418], ["Al", "9b", 0.171, 0.829, 0.4548], ["V", "3a", 0, 0, 0.623], ["O", "3a", 0, 0, 0.3754], ["O", "3a", 0, 0, 0.8624], ["O", "9b", 0.1544, 0.8456, 0.7189], ["O", "9b", 0.1708, 0.8292, 0.1948]], "relaxed_in": "r²SCAN+U (U = 1 eV on V)", "starting_structure": "a calculated one from the Alexandria database"}, "ground_state": {"method": "r²SCAN+U", "program": "dft", "energy_above_hull_meV_per_atom": 70, "magnetic_order": "antiferromagnetic"}, "notes_on_the_results": {"notes": ["All of one atom's couplings add up to: V +2.29 meV. In such a sum each counts as positive where it favours this order. In the model, parallel spins lie 3.2 meV per spin above this order, with the structure held.", "In the model this order is stable against every small turn, so no spiral, canting or other order lies lower.", "The remaining notes are on the crystal's structure and ground state.", "The lowest calculated mixture of competing phases rests on the fitted energy of V, with which that metal's compounds are usually off by 0.1 eV for each of its atoms, and seldom by over 0.3. Alloys and other metal-rich compounds of V are left out in r²SCAN+U, and one of them might lower the mixture."]}, "run_times": {"this_property": ["r²SCAN+U single point, 4 runs (28 atoms, 32 k-points, spin-polarised): 17 to 26 s each on 4 vCPUs (AMD EPYC), summing to 84 s.", "r²SCAN+U single point, 2 runs (28 atoms, 36 k-points, spin-polarised): 10 to 13 s each on 16 vCPUs (AMD EPYC).", "UppASD, classical Heisenberg Monte Carlo temperature scan with the model's ground state and spin waves (2 spins and 18 couplings per cell, supercells of some thousands of spins): 16 s on 16 vCPUs (Intel Xeon).", "Together these used 16 vCPU-minutes."]}}